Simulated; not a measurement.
{"formula": "WIr2", "space_group": "Cmcm", "property": "relaxed structure and formation energy", "method": {"name": "r²SCAN", "program": "dft", "known_error": "On alloys and other crystals with few anions or none in our tests, it missed measured formation enthalpies by 0.05 eV per atom and volumes by 1.5% on average. Its competing phases and elements may have used any of our builds. Put on one zero, their energies agreed within 0.13 meV per atom in nine of ten, but about one magnetic run in fifty ended in another state."}, "notes": ["A learned potential took the relaxation's first steps, and DFT finished it. No distortion of lower symmetry was looked for, except any that an order of spins or orbitals brings, so the crystal may be unstable against one.", "The values with spin–orbit coupling rest on a further run, with no atom moved. All the others leave it out.", "The hull is built from a list of measured and predicted phases of these elements, in the same method. Most of those were relaxed by a learned potential and then loosely by DFT, which in a few left the potential's cell as it was.", "In our tests the cohesive energies of 22 transition metals missed by 0.4 eV per atom on average, and a compound carries its elements' errors in proportion.", "The states at the Fermi level are averaged over about 0.1 eV.", "A label such as Ir1 counts that element's sites, in the structure's order.", "The formation energy is relative to bcc W and fcc Ir."], "values": {"formation_energy_eV_per_atom": -0.266, "energy_above_hull_meV_per_atom": 100, "cohesive_energy_eV_per_atom": 7.67, "band_gap_eV": 0.0, "states_at_fermi_level_per_eV_per_atom": 0.59, "unenhanced_sommerfeld_coefficient_mJ_per_K2_per_mol_of_atoms": 1.4, "density_g_per_cm3": 21.44, "volume_Å3_per_atom": 14.67, "magnetic_order": "none", "formation_energy_with_spin_orbit_eV_per_atom": -0.259, "band_gap_with_spin_orbit_eV": 0.0, "states_at_fermi_level_with_spin_orbit_per_eV_per_atom": 0.62, "dimensions_of_bonding": 3, "is_polar": false, "nearest_neighbours_Å": {"Ir–Ir": 2.69, "W–Ir": 2.69}, "neighbours": {"W": "10 Ir at 2.69 to 2.76 Å and 2 W at 2.84 Å [cuboctahedron]", "Ir1": "6 Ir (2 at 2.69, 2 at 2.77 and 2 at 2.79 Å) and 6 W (4 at 2.75 and 2 at 2.76 Å) [cuboctahedron]", "Ir2": "4 W (2 at 2.69 and 2 at 2.72 Å) and 8 Ir (4 at 2.75, 2 at 2.77 and 2 at 2.79 Å) [cuboctahedron]"}, "lowest_mixture_of_other_formulas": [{"formula": "WIr3", "space_group": "P6_3/mmc", "share_of_atoms": 0.667, "formation_energy_eV_per_atom": -0.367, "structure_is_from": "the Materials Project"}, {"formula": "WIr", "space_group": "Pmma", "share_of_atoms": 0.333, "formation_energy_eV_per_atom": -0.301, "structure_is_from": "the Materials Project"}], "energy_above_that_mixture_meV_per_atom": 79}, "structure": {"cell": {"a": 3.883, "b": 11.64, "c": 3.895}, "sites": [["W", "4c", 0, 0.0885, 0.25], ["Ir", "4c", 0, 0.4203, 0.25], ["Ir", "4c", 0, 0.7485, 0.25]], "relaxed_in": "r²SCAN", "before_relaxation": {"source": "a calculated one from the Alexandria database", "space_group": "Cmcm", "cell": {"a": 3.909, "b": 11.739, "c": 3.918}, "sites": [["W", "4c", 0, 0.0888, 0.25], ["Ir", "4c", 0, 0.4204, 0.25], ["Ir", "4c", 0, 0.7488, 0.25]]}}, "notes_on_the_results": {"notes": ["The crystal lies 100 meV per atom above another structure of this formula, one from Alexandria in space group Pnma. That structure has a formation energy of −0.367 eV per atom and 14.6 Å³ per atom, and is listed with 12 atoms in its primitive cell. On its own mesh of k-points, that structure's gap is zero in r²SCAN.", "No lower state came from starting with parallel or opposed spins."]}, "run_times": {"relaxation_and_ground_state": ["The learned potential PET-MAD, first guess at the structure, which DFT may not use (6 atoms): 18 s on 4 vCPUs (AMD EPYC).", "r²SCAN single point, 11 runs: from 8 s (6 atoms, 120 k-points, spin-polarised) to 35 s (12 atoms, 200 k-points, spin-polarised, light settings) on 4 vCPUs (Intel Xeon), summing to 2.8 min.", "r²SCAN single point, 3 runs (12 atoms, spin-polarised, light settings): from 10 s (270 k-points) to 17 s (189 k-points) on 16 vCPUs, summing to 37 s.", "r²SCAN relaxation (6 atoms, 400 k-points, 6 steps): 15 s on 4 vCPUs (Intel Xeon).", "r²SCAN relaxation (6 atoms, 972 k-points, 4 steps): 12 s on 16 vCPUs (Intel Xeon).", "r²SCAN single point with band energies (6 atoms, 480 k-points, bands at 375 k-points): 5 s on 16 vCPUs (AMD EPYC).", "r²SCAN single point with density of states (6 atoms, 288 k-points, 2,304-point k-mesh for the density of states): 18 s on 4 vCPUs (Intel Xeon).", "r²SCAN+SOC single point with density of states (6 atoms, 288 k-points, 2,304-point k-mesh for the density of states): 21 s on 16 vCPUs (Intel Xeon).", "Together these used 34 vCPU-minutes."]}}